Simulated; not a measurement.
{"formula": "Sc4AuSbO", "space_group": "Cmcm", "property": "orbital make-up of the electronic states", "method": {"name": "r²SCAN, with Löwdin's projections of the states", "program": "our DFT code", "known_error": "In our tests on 61 crystals, our DFT code and VASP agreed within 0.05 eV on a centre and 1 point on a share nine times in ten, but another choice of orbitals often changes a share by 10 to 60% of itself, and typically moves a centre by 0.1 eV, or by 0.3 for an early metal's d and 0.7 for a metal's p."}, "notes": ["Our DFT code projects the states on free atoms' orbitals, made orthogonal by Löwdin's method, and our own script averages over energy, so counts and shares are approximate.", "A shell's centre is the mean energy of the middle 80% of its filled states, over all its element's atoms, and its marks are the means around their 10% and 90% points. Its count includes its share of the bonds, so a formally empty shell has one too.", "What a shell has below the lowest energy that is counted, as in the 2s bands of N, O and F, is left out, so its count can be short.", "Energies are from the Fermi level, and states are counted down to −12 eV, or −17 for Sb 5s. A shell may have gaps between its marks, so its centre is a mean and needn't be a level. Weight in a distant band can pull a mark far out, and the centre too.", "Densities of states are of both spins, and are converged to about 5%, except beside narrow peaks and in dips. Those at the Fermi level are averaged over about 0.1 eV, so beside a steep edge they take in its tail.", "The rest of the states lies in shells that aren't named, such as most elements' outer s, or in no orbital, as between the atoms. Most metals' empty p shells aren't projected on, so their neighbours' counts and shares take in part of that weight.", "The d shell of Sc is wide enough to take in part of the neighbours' states, so its weight in the filled states and at the Fermi level can be too high.", "These states are calculated without spin–orbit coupling, which would split Au 5d and Sb 5p."], "values": {"filled_shells": {"Sc 3d": {"electrons_per_atom": 1.9, "centre_eV": -2.25, "lower_mark_eV": -6.5, "upper_mark_eV": -0.3}, "Au 5d": {"electrons_per_atom": 9.5, "centre_eV": -5.09, "lower_mark_eV": -5.4, "upper_mark_eV": -4.7}, "Sb 5s": {"electrons_per_atom": 1.5, "centre_eV": -10.4, "lower_mark_eV": -10.7, "upper_mark_eV": -8.6}, "Sb 5p": {"electrons_per_atom": 4.0, "centre_eV": -3.46, "lower_mark_eV": -5.0, "upper_mark_eV": -2.6}, "O 2p": {"electrons_per_atom": 4.9, "centre_eV": -6.76, "lower_mark_eV": -7.5, "upper_mark_eV": -5.5}}, "states_at_the_fermi_level_per_eV_per_atom": 0.35, "mean_states_per_eV_per_atom_in_ranges_from_the_fermi_level": {"−1.5 to 0 eV": 0.57, "−0.3 to 0 eV": 0.44, "0 to 0.3 eV": 0.48, "0 to 1.5 eV": 0.94}, "shares_at_the_fermi_level_percent": {"Sc 3d": 76, "Sb 5p": 2, "Au 5d": 2, "O 2p": 1, "the rest": 19}, "states_at_the_fermi_level_per_eV_per_atom_of_its_element": {"Sc 3d": 0.46, "Au 5d": 0.038, "Sb 5s": 0.009, "Sb 5p": 0.048, "O 2p": 0.023}}, "structure": {"cell": {"a": 6.018, "b": 14.889, "c": 6.032}, "sites": [["Sc", "4c", 0, 0.0645, 0.25], ["Sc", "4c", 0, 0.4105, 0.25], ["Sc", "8d", 0.25, 0.25, 0], ["Au", "4c", 0, 0.8811, 0.25], ["Sb", "4c", 0, 0.6065, 0.25], ["O", "4c", 0, 0.2564, 0.25]], "relaxed_in": "r²SCAN", "starting_structure": "a calculated one from the Alexandria database"}, "ground_state": {"method": "r²SCAN", "program": "our DFT code", "energy_above_hull_meV_per_atom": 71, "magnetic_order": "none"}, "notes_on_the_results": {"notes": ["Within 1.5 eV of the Fermi level the density of states, per eV and atom and averaged over about 0.1 eV, is highest (1.43) at the upper end of that range. Within 1.5 eV of the Fermi level it is lowest (0.033) at the lower end of that range."]}, "run_times": {"this_property": ["Our DFT code, r²SCAN single point with density of states (14 atoms, 294 k-points, 1,584-point k-mesh for the density of states): 44 s on 16 vCPUs (AMD EPYC)."]}}